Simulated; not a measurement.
{"formula": "Y2RuZn16", "space_group": "R3m", "property": "electric field gradients and quadrupole couplings", "method": {"name": "r²SCAN", "program": "dft", "known_error": "In our tests on 74 crystals, 83 quadrupole couplings of various elements lay typically 10% from the measured ones, and within 25% four times in five, though small ones can be far off."}, "notes": ["The gradients are for atoms at rest. Vzz is the tensor's principal value of largest size. A coupling is the size of eQVzz/h, for the isotope's tabulated quadrupole moment Q (Stone, IAEA, INDC(NDS)-0833, 2021). A site's number counts its element's sites in the structure's order."], "caution": "Some of these results are doubtful; see the notes after them.", "values": {"sites": {"Y1": {"Vzz_1e21_V_per_m2": 0.32, "asymmetry": 0.0}, "Y2": {"Vzz_1e21_V_per_m2": -3.09, "asymmetry": 0.0}, "Ru": {"Vzz_1e21_V_per_m2": 1.4, "asymmetry": 0.0, "isotope": "101Ru", "quadrupole_coupling_size_MHz": 15.6, "highest_NQR_line_MHz": 4.67}, "Zn1": {"Vzz_1e21_V_per_m2": -4.68, "asymmetry": 0.0, "Vzz_axis": "along c (towards a neighbouring Ru)", "isotope": "67Zn", "quadrupole_coupling_size_MHz": 13.8, "highest_NQR_line_MHz": 4.14}, "Zn2": {"Vzz_1e21_V_per_m2": 2.52, "asymmetry": 0.98, "isotope": "67Zn", "quadrupole_coupling_size_MHz": 7.43, "highest_NQR_line_MHz": 1.97}, "Zn3": {"Vzz_1e21_V_per_m2": -4.19, "asymmetry": 0.63, "Vzz_axis": "towards a neighbouring Ru", "isotope": "67Zn", "quadrupole_coupling_size_MHz": 12.4, "highest_NQR_line_MHz": 3.48}, "Zn4": {"Vzz_1e21_V_per_m2": 2.31, "asymmetry": 0.44, "Vzz_axis": "at 77° to its shortest bond (to Zn)", "isotope": "67Zn", "quadrupole_coupling_size_MHz": 6.8, "highest_NQR_line_MHz": 1.97}, "Zn5": {"Vzz_1e21_V_per_m2": 2.75, "asymmetry": 0.76, "Vzz_axis": "at 63° to its shortest bond (to Zn)", "isotope": "67Zn", "quadrupole_coupling_size_MHz": 8.11, "highest_NQR_line_MHz": 2.23}}}, "structure": {"cell": {"a": 8.873, "c": 12.902}, "sites": [["Y", "3a", 0, 0, 0], ["Y", "3a", 0, 0, 0.335], ["Ru", "3a", 0, 0, 0.5618], ["Zn", "3a", 0, 0, 0.762], ["Zn", "9b", 0.1637, 0.8363, 0.4923], ["Zn", "9b", 0.166, 0.834, 0.1432], ["Zn", "9b", 0.1725, 0.8275, 0.8427], ["Zn", "18c", 0.0465, 0.3794, 0.3244]], "relaxed_in": "r²SCAN", "starting_structure": "a calculated one from the Alexandria database"}, "ground_state": {"method": "r²SCAN", "program": "dft", "energy_above_hull_meV_per_atom": 15, "magnetic_order": "none"}, "notes_on_the_results": {"notes": ["At Y1, Y2 and Ru, a coarser mesh of k-points may change the gradient by up to a quarter, or by 0.04 × 10²¹ V/m² where it is small.", "Where the asymmetry is near 1, Vzz's sign and axis say little."]}, "run_times": {"this_property": ["r²SCAN single point with electric field gradients, 2 runs (19 atoms): 20 s (400 k-points) and 54 s (686 k-points) on 16 vCPUs."]}}